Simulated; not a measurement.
{"formula": "TiGe", "space_group": "Pnma", "property": "surface energy and work function", "of": {"face": "(0 0 1)", "termination": "Ti, with Ge at 0.13 Å beneath it as cut"}, "method": {"name": "r²SCAN on a slab", "program": "dft", "known_error": "In our r²SCAN tests, work functions were 0.2 eV too low on average and up to 0.7 (37 faces of 16 crystals), and five elements' mean surface energies within 21% of measurement; compounds' are untested."}, "notes": ["The surface stress is rough: in our test on one face of a metal, it went from 0.8 to 1.9 N/m with the mesh and the thickness.", "The cut breaks 24.0 Ti–Ge (2.57 to 2.91 Å), 24.0 Ti–Ti (3.31 Å) and 8.0 Ge–Ge (2.57 Å) bonds per nm², for the two new faces together.", "The slab is bare and stoichiometric. A learned potential (PET-OMat) chose its cut and starting positions, from which r²SCAN relaxed it. A reconstruction may have been missed, and no other thickness was tried."], "structure": {"cell": {"a": 6.689, "b": 3.732, "c": 5.108}, "sites": [["Ti", "4c", 0.1772, 0.25, 0.1341], ["Ge", "4c", 0.0503, 0.25, 0.6594]], "relaxed_in": "r²SCAN", "starting_structure": "a calculated one, made by putting other elements into a structure from the Materials Project or the Crystallography Open Database and relaxing it with the learned potential PET-OMat", "slab": {"atoms": 24, "thickness_A": 15.3, "surface_cell": {"a": 3.73, "b": 6.69, "gamma": 90.0}}}, "values": {"surface_energy_J_per_m2": 1.33, "work_function_eV": 4.12, "tensile_surface_stress_averaged_over_directions_N_per_m": 1.8, "outer_atoms_move_out_from_slab_middle_A": {"Ti": -0.23}}, "ground_state": {"method": "r²SCAN", "program": "dft", "energy_above_hull_meV_per_atom": 35, "magnetic_order": "none"}, "run_times": {"this_property": ["The learned potential PET-OMat, first guess at the structure, which DFT may not use (8 atoms): 12 s on 4 vCPUs (AMD EPYC).", "The learned potential PET-OMat, screening and relaxations of candidate slabs, 3 runs (at most 112 atoms): from 23 s (1 face) to 2.6 min (14 faces) on 16 vCPUs, summing to 3.5 min.", "r²SCAN relaxation in a fixed cell (40 atoms, 32 k-points, cell with vacuum, 5 steps): 4 s on one H100 GPU.", "r²SCAN single point (40 atoms, 66 k-points, cell with vacuum): 4 s on one H100 GPU.", "r²SCAN single point (8 atoms, 1,782 k-points): 38 s on 4 vCPUs (Intel Xeon 6975P-C).", "r²SCAN relaxation in a fixed cell, 3 runs (cell with vacuum, 5 steps): from 27 s to 35 s (both of those: 16 atoms, 80 k-points) on 16 vCPUs (Intel Xeon), summing to 97 s.", "r²SCAN single point, 4 runs: from 14 s (8 atoms, 1,650 k-points) to 43 s (24 atoms, 135 k-points, cell with vacuum) on 16 vCPUs (Intel Xeon), summing to 1.7 min.", "r²SCAN single point (8 atoms, 1,755 k-points): 31 s on 4 vCPUs (Intel Xeon 6975P-C).", "Together these used 1.9 vCPU-hours and 8 s of an H100.", "These runs were for 4 cuts of its faces together."]}}